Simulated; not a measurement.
{"material": "amorphous SiO₂/largely crystalline HfO₂ with an oxide layer of 75% P and 25% Sr", "family": "dipole layers between amorphous silica and largely crystalline hafnia", "design": {"dopant": "Sr", "codopant": "P", "share": 75}, "added_cations_1e14_per_cm2": {"P": 5.44, "Sr": 1.81}, "method": "Learned potentials made this structure. NEP89 quenched the two films, and PET-MAD relaxed them, and then, with every mass set to 25 u, melted the middle of the stack at 5000 K, held it at 3200 K for 4.5 ps, cooled it to 1400 K in 9 ps and then to 100 K, and relaxed it. r²SCAN at 500 eV (PAW, Γ point, dipole correction) then relaxed it for up to 12 steps, towards 0.12 eV/Å. Atoms tagged 0 stayed where the potentials put them, and those tagged 2 moved as one body. The undoped stacks' and crystalline oxides' values were calculated beforehand in the DFT code, with the same PAW files. A threshold shift is the vacuum step of a blank, which is the same stack with a layer of HfO₂, less this stack's. In trials with P alone, no chain of bonds joined the silica to the hafnia in 3 of 16 cells. The shift of such a cell is that of two separate faces with the oxide between them, and not of a bonded gate stack.", "check_against_measurements": "This method missed its check: for six elements, differences between mean shifts were 0.32 V off, where 0.25 was allowed and predicting no change gives 0.44. That supports a large change's direction, and not its size. The other quantities are unchecked. No measured shift was compared for P. Measured with Sr alone, in other stacks: the most negative of five caps of unknown dose (Kirsch et al., Applied Physics Letters, 2008), whose shifts were 0.25 to 0.6 V in size (Sivasubramani et al., VLSI Symposium 2007).", "limits": "There is no silicon channel, gate metal or fixed charge, and the layer was put at the interface by hand. The potentials have no explicit long-range electrostatics. PET-MAD's energies favour large dipoles more than r²SCAN's do, so it probably exaggerates differences between layers. The slab's free faces can set its gap. The melt's height is fixed by an assumed volume for each oxide, which the added thickness mostly repeats.", "note": "This is one small glass. Its step scatters from glass to glass by 0.6 to 1.2 V, depending on the layer, so only the mean of many is a prediction. A state's shares are as the DFT code divides it among the atoms, and another division would give other shares.", "zero_of_the_shifts": "The blank only adds HfO₂ to HfO₂, which should shift nothing, yet its vacuum step lies 0.26 ± 0.05 V from that of the stack with no layer, for an unknown cause. So the zero of these shifts is unsure by about that much, and those from the blank were mostly more negative than the measured ones.", "threshold_shift_of_all_cells_V": {"mean": -0.526, "standard_error": 0.096, "cells": 126, "mean_from_the_stack_with_no_layer": -0.262}, "r2SCAN": {"vacuum_step_hafnia_less_silica_eV": -1.74, "slab_gap_eV": 3.627, "highest_filled_state_shares": {"O": 0.95, "Si": 0.0, "Hf": 0.01, "P": 0.02, "Sr": 0.01}, "lowest_empty_state_shares": {"O": 0.4, "Si": 0.0, "Hf": 0.6, "P": 0.0, "Sr": 0.0}, "threshold_shift_V": 0.401, "largest_force_left_eV_per_angstrom": 0.117, "dopants": {"P": {"effective_coordination_number": 3.88, "oxygen_bond_angstrom": 1.536, "share_of_its_oxygens_on_Si": 0.22, "share_of_its_oxygens_on_Hf": 0.43}, "Sr": {"effective_coordination_number": 4.68, "oxygen_bond_angstrom": 2.512, "share_of_its_oxygens_on_Si": 0.25, "share_of_its_oxygens_on_Hf": 0.0}}, "Si_O_Si_bridges": 46, "oxygens_on_one_Si": 5, "O_O_bonds": 0}, "structure_from_the_learned_potentials": {"cell_angstrom": [10.5, 10.5, 30.0], "elements": "O Si O O O O Si O O O Si O O O Si O O Si O Si O Si O O O Si O Si Si O Si Si O O O O Si O O O O O Si O O O O O Si Si Si Si O O O O O O O O Si O O Si Si Si O O Si O Si O Hf O O O Hf Hf Hf O O O Hf Hf O O O Hf Hf O O Hf O O O O Hf O O Hf Hf Hf O O O O O O Hf O Hf O O O O O Hf O Hf Hf O Hf O Hf O O O O O O Hf O Hf O O O O O Hf Hf O O O O O O P O O Sr O O O P O O O O O O P P O Sr O O P O P", "tags": "1010111101100101101110101000101111011100001000010010101001000001011011002222222111221221121211111221122211222111212121212121212122112212121112111111111111111111111111111", "positions_angstrom": [[7.297, 3.305, 12.874], [9.276, 6.598, 8.742], [1.86, 10.379, 10.934], [2.996, 5.014, 5.025], [6.208, 2.597, 10.561], [0.959, 9.071, 13.087], [8.669, 6.666, 11.701], [9.849, 3.076, 13.028], [1.563, 6.036, 6.756], [8.526, 6.396, 10.136], [1.77, 10.384, 12.56], [9.256, 2.443, 7.31], [2.486, 1.594, 8.75], [5.615, 1.335, 12.818], [8.118, 1.306, 7.199], [8.498, 1.799, 11.24], [3.261, 5.704, 11.292], [5.619, 5.34, 8.296], [0.989, 2.58, 10.982], [2.984, 0.417, 9.831], [8.65, 5.247, 12.454], [3.418, 9.474, 7.279], [1.844, 3.976, 12.958], [8.483, 7.932, 8.224], [4.174, 0.723, 10.872], [4.455, 5.193, 5.728], [5.246, 6.572, 5.366], [1.819, 4.564, 6.092], [5.404, 0.102, 11.742], [4.248, 5.209, 7.386], [0.87, 2.71, 12.598], [0.32, 3.794, 10.147], [4.735, 10.229, 15.359], [10.1, 7.487, 11.824], [0.328, 7.123, 8.689], [5.443, 6.499, 12.429], [8.665, 3.444, 11.925], [0.874, 5.169, 10.815], [0.644, 3.569, 8.597], [4.739, 2.2, 7.442], [10.146, 8.079, 6.314], [4.772, 8.794, 6.703], [6.142, 7.865, 12.963], [6.522, 4.073, 7.777], [7.016, 1.912, 6.165], [3.622, 9.763, 8.882], [6.17, 6.789, 7.824], [6.682, 10.498, 10.75], [5.922, 2.996, 6.686], [5.887, 7.631, 6.451], [7.296, 1.412, 10.224], [8.675, 8.676, 6.798], [1.049, 1.212, 13.154], [8.685, 10.321, 6.847], [9.237, 3.889, 10.423], [0.257, 4.085, 5.989], [2.465, 3.141, 6.614], [7.633, 7.737, 12.335], [2.119, 8.528, 7.132], [7.323, 1.287, 8.613], [10.026, 3.853, 7.443], [3.101, 0.407, 6.546], [5.366, 3.873, 5.426], [4.821, 5.399, 11.427], [0.922, 7.451, 7.195], [5.932, 2.789, 12.158], [4.856, 3.976, 12.216], [9.201, 5.213, 7.843], [1.907, 5.338, 12.043], [5.434, 5.365, 9.915], [3.167, 1.871, 7.294], [7.318, 8.254, 5.96], [9.696, 2.381, 23.445], [8.341, 9.385, 24.906], [3.09, 5.881, 24.916], [8.341, 5.88, 24.907], [9.709, 5.88, 23.439], [7.039, 4.128, 24.545], [9.709, 9.382, 23.437], [6.936, 5.885, 20.707], [6.953, 0.724, 19.104], [9.851, 0.674, 19.428], [1.794, 7.631, 24.546], [7.046, 7.632, 24.537], [3.728, 3.376, 18.953], [8.282, 0.645, 22.955], [5.891, 2.383, 24.974], [0.184, 2.586, 19.655], [8.014, 7.528, 20.896], [3.033, 4.123, 22.964], [0.924, 3.168, 17.802], [1.786, 0.633, 24.553], [1.793, 2.109, 20.707], [4.219, 9.389, 21.432], [5.288, 2.002, 17.242], [9.39, 9.394, 21.277], [5.663, 9.453, 18.834], [0.638, 2.381, 24.975], [5.562, 4.129, 23.161], [5.542, 2.213, 19.42], [3.034, 4.001, 20.76], [4.456, 5.881, 23.443], [0.313, 4.129, 23.162], [5.901, 5.886, 24.965], [0.918, 9.467, 17.726], [9.448, 2.393, 21.309], [3.045, 7.633, 22.961], [5.56, 0.635, 23.161], [4.444, 2.382, 23.452], [1.787, 9.623, 20.627], [3.122, 0.57, 20.884], [4.305, 8.059, 19.18], [5.902, 9.38, 24.967], [0.319, 5.592, 17.422], [5.571, 7.633, 23.149], [2.296, 1.047, 17.604], [7.039, 0.634, 24.544], [6.965, 2.498, 20.869], [4.456, 9.383, 23.445], [0.175, 9.164, 19.571], [3.082, 2.384, 24.934], [3.153, 7.75, 20.705], [8.283, 4.122, 22.957], [7.999, 4.23, 20.874], [0.649, 5.885, 24.969], [1.335, 7.323, 19.834], [3.09, 9.384, 24.917], [4.38, 0.496, 19.311], [0.312, 0.636, 23.162], [3.031, 0.645, 22.966], [3.228, 2.864, 16.955], [6.914, 9.095, 20.39], [1.788, 4.128, 24.552], [8.333, 2.383, 24.924], [10.098, 3.861, 15.742], [0.323, 7.632, 23.152], [2.195, 10.013, 15.641], [8.296, 7.633, 22.952], [8.208, 0.663, 20.704], [10.465, 5.895, 19.402], [9.283, 7.618, 19.293], [0.648, 9.378, 24.968], [4.325, 2.376, 21.285], [9.478, 5.878, 21.314], [7.79, 9.773, 15.259], [4.832, 4.182, 16.407], [0.675, 4.267, 16.703], [6.217, 7.886, 14.591], [10.11, 7.304, 14.352], [8.426, 5.457, 15.007], [3.206, 1.771, 15.177], [1.608, 6.647, 12.98], [3.167, 10.409, 13.401], [0.396, 7.625, 13.153], [6.498, 3.762, 18.364], [0.133, 0.842, 16.241], [5.309, 9.13, 12.394], [2.094, 4.346, 16.101], [6.236, 8.883, 17.041], [3.801, 5.843, 21.189], [1.316, 0.149, 16.821], [6.033, 3.374, 16.92], [7.981, 7.376, 16.242], [8.696, 1.489, 15.027], [1.223, 4.508, 20.176], [7.193, 3.292, 15.961], [3.455, 0.267, 14.938], [9.274, 4.123, 19.324], [7.133, 8.533, 15.8]]}, "structure_after_r2SCAN": {"cell_angstrom": [10.5, 10.5, 30.0], "elements": "O Si O O O O Si O O O Si O O O Si O O Si O Si O Si O O O Si O Si Si O Si Si O O O O Si O O O O O Si O O O O O Si Si Si Si O O O O O O O O Si O O Si Si Si O O Si O Si O Hf O O O Hf Hf Hf O O O Hf Hf O O O Hf Hf O O Hf O O O O Hf O O Hf Hf Hf O O O O O O Hf O Hf O O O O O Hf O Hf Hf O Hf O Hf O O O O O O Hf O Hf O O O O O Hf Hf O O O O O O P O O Sr O O O P O O O O O O P P O Sr O O P O P", "tags": "1010111101100101101110101000101111011100001000010010101001000001011011002222222111221221121211111221122211222111212121212121212122112212121112111111111111111111111111111", "positions_angstrom": [[7.315, 3.238, 12.873], [9.276, 6.598, 8.742], [1.814, 10.362, 10.875], [2.996, 5.014, 5.025], [6.219, 2.562, 10.574], [0.828, 9.101, 13.027], [8.651, 6.614, 11.672], [9.862, 3.037, 12.974], [1.563, 6.036, 6.756], [8.498, 6.357, 10.108], [1.725, 10.357, 12.496], [9.256, 2.443, 7.31], [2.486, 1.594, 8.75], [5.602, 1.291, 12.817], [8.118, 1.306, 7.199], [8.506, 1.739, 11.231], [3.258, 5.621, 11.212], [5.619, 5.34, 8.296], [1.032, 2.598, 10.965], [2.971, 0.412, 9.821], [8.631, 5.193, 12.418], [3.418, 9.474, 7.279], [1.822, 4.023, 12.951], [8.483, 7.932, 8.224], [4.148, 0.692, 10.886], [4.455, 5.193, 5.728], [5.246, 6.572, 5.366], [1.819, 4.564, 6.092], [5.389, 0.06, 11.737], [4.248, 5.209, 7.386], [0.898, 2.721, 12.58], [0.312, 3.789, 10.14], [4.769, 9.983, 15.188], [10.077, 7.441, 11.774], [0.328, 7.123, 8.689], [5.409, 6.462, 12.391], [8.662, 3.386, 11.893], [0.827, 5.181, 10.802], [0.644, 3.569, 8.597], [4.739, 2.2, 7.442], [10.146, 8.079, 6.314], [4.772, 8.794, 6.703], [6.14, 7.8, 12.926], [6.522, 4.073, 7.777], [7.016, 1.912, 6.165], [3.622, 9.763, 8.882], [6.17, 6.789, 7.824], [6.656, 10.47, 10.731], [5.922, 2.996, 6.686], [5.887, 7.631, 6.451], [7.297, 1.374, 10.221], [8.675, 8.676, 6.798], [1.125, 1.224, 13.125], [8.685, 10.321, 6.847], [9.225, 3.831, 10.391], [0.257, 4.085, 5.989], [2.465, 3.141, 6.614], [7.624, 7.694, 12.289], [2.119, 8.528, 7.132], [7.323, 1.287, 8.613], [10.026, 3.853, 7.443], [3.101, 0.407, 6.546], [5.366, 3.873, 5.426], [4.817, 5.347, 11.403], [0.922, 7.451, 7.195], [5.936, 2.748, 12.169], [4.868, 3.94, 12.218], [9.201, 5.213, 7.843], [1.901, 5.353, 11.993], [5.452, 5.33, 9.907], [3.167, 1.871, 7.294], [7.318, 8.254, 5.96], [9.682, 1.956, 23.232], [8.327, 8.96, 24.693], [3.076, 5.456, 24.703], [8.327, 5.455, 24.694], [9.695, 5.455, 23.226], [7.025, 3.703, 24.332], [9.695, 8.957, 23.224], [6.928, 5.475, 20.542], [6.92, 0.33, 18.961], [9.826, 0.259, 19.22], [1.78, 7.205, 24.333], [7.032, 7.206, 24.324], [3.72, 3.015, 18.819], [8.268, 0.22, 22.742], [5.877, 1.958, 24.761], [0.18, 2.159, 19.431], [8.013, 7.105, 20.692], [3.019, 3.698, 22.752], [0.981, 2.884, 17.618], [1.772, 0.208, 24.34], [1.774, 1.698, 20.501], [4.232, 8.981, 21.192], [5.319, 1.771, 17.094], [9.409, 8.972, 21.073], [5.606, 9.059, 18.757], [0.624, 1.956, 24.762], [5.548, 3.704, 22.948], [5.53, 1.823, 19.28], [2.997, 3.597, 20.596], [4.442, 5.456, 23.23], [0.299, 3.703, 22.95], [5.887, 5.461, 24.752], [0.93, 9.135, 17.549], [9.455, 1.987, 21.09], [3.031, 7.208, 22.748], [5.546, 0.21, 22.948], [4.43, 1.957, 23.239], [1.773, 9.191, 20.429], [3.081, 0.154, 20.674], [4.291, 7.6, 18.975], [5.888, 8.954, 24.754], [0.28, 5.279, 17.215], [5.557, 7.208, 22.936], [2.259, 0.752, 17.524], [7.025, 0.209, 24.331], [6.956, 2.08, 20.73], [4.442, 8.958, 23.232], [0.165, 8.741, 19.36], [3.068, 1.959, 24.721], [3.14, 7.327, 20.489], [8.269, 3.697, 22.744], [7.982, 3.807, 20.64], [0.635, 5.46, 24.757], [1.337, 6.908, 19.6], [3.076, 8.959, 24.704], [4.342, 0.124, 19.099], [0.298, 0.21, 22.949], [3.017, 0.22, 22.753], [3.222, 2.611, 16.835], [6.931, 8.7, 20.251], [1.774, 3.703, 24.339], [8.319, 1.958, 24.712], [10.108, 3.532, 15.577], [0.309, 7.207, 22.939], [2.242, 9.744, 15.529], [8.282, 7.208, 22.739], [8.206, 0.244, 20.512], [10.463, 5.481, 19.219], [9.281, 7.195, 19.097], [0.634, 8.953, 24.755], [4.306, 1.949, 21.094], [9.464, 5.449, 21.102], [7.784, 9.632, 15.231], [4.814, 4.001, 16.421], [0.691, 3.965, 16.513], [6.262, 7.718, 14.544], [10.155, 7.206, 14.291], [8.505, 5.31, 14.964], [3.222, 1.515, 15.098], [1.667, 6.733, 12.853], [3.143, 10.237, 13.288], [0.388, 7.61, 13.084], [6.483, 3.461, 18.358], [0.149, 0.548, 16.099], [5.332, 9.09, 12.391], [2.103, 4.076, 15.915], [6.217, 8.642, 16.958], [3.785, 5.431, 21.001], [1.324, -0.148, 16.69], [6.027, 3.181, 16.876], [8.056, 7.242, 16.185], [8.683, 1.342, 14.964], [1.196, 4.099, 20.015], [7.2, 3.191, 15.934], [3.475, 0.02, 14.823], [9.277, 3.695, 19.097], [7.164, 8.364, 15.741]]}, "run_times": ["melt and quench of 2 cells with the learned potential PET-MAD, 64 runs (169 atoms): 3,320 to 8,867 s each on 4 vCPUs (AMD EPYC).", "r²SCAN relaxation, 127 runs (169 atoms): 142 to 1,340 s each on 16 vCPUs (AMD EPYC, Intel Xeon).", "HSE06 single point, 4 runs (169 atoms): 420 to 1,516 s each on 16 vCPUs (AMD EPYC, Intel Xeon)."]}